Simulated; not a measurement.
{"formula": "BaPd2Zn2", "space_group": "I4/mmm", "property": "relaxed structure and formation energy", "method": {"name": "r²SCAN", "program": "dft", "known_error": "On alloys and other crystals with few anions or none in our tests, it missed measured formation enthalpies by 0.05 eV per atom and volumes by 1.5% on average. Its competing phases and elements may have used any of our builds. Put on one zero, their energies agreed within 0.13 meV per atom in nine of ten, but about one magnetic run in fifty ended in another state."}, "notes": ["A learned potential took the relaxation's first steps, and DFT finished it. No distortion of lower symmetry was looked for, except any that an order of spins or orbitals brings, so the crystal may be unstable against one.", "The hull is built from a list of measured and predicted phases of these elements, in the same method. Most of those were relaxed by a learned potential and then loosely by DFT, which in a few left the potential's cell as it was.", "In our tests the cohesive energies of 22 transition metals missed by 0.4 eV per atom on average, and a compound carries its elements' errors in proportion.", "The states at the Fermi level are averaged over about 0.1 eV.", "The formation energy is relative to bcc Ba, fcc Pd (ferromagnetic in r²SCAN, unlike the real metal; the moments lower that metal by about 10 meV per Pd atom) and hcp Zn."], "values": {"formation_energy_eV_per_atom": -0.534, "energy_above_hull_meV_per_atom": 49, "cohesive_energy_eV_per_atom": 3.17, "band_gap_eV": 0.0, "states_at_fermi_level_per_eV_per_atom": 0.33, "unenhanced_sommerfeld_coefficient_mJ_per_K2_per_mol_of_atoms": 0.78, "density_g_per_cm3": 7.65, "volume_Å3_per_atom": 20.89, "magnetic_order": "none", "dimensions_of_bonding": 3, "is_polar": false, "nearest_neighbours_Å": {"Pd–Zn": 2.56, "Ba–Pd": 3.42}, "neighbours": {"Ba": "8 Pd at 3.42 Å and 8 Zn at 3.46 Å", "Pd": "4 Zn at 2.56 Å, 4 Pd at 3.19 Å and 4 Ba at 3.42 Å", "Zn": "4 Pd at 2.56 Å, 1 Zn at 2.72 Å and 4 Ba at 3.46 Å"}, "lowest_mixture_of_other_formulas": [{"formula": "BaPd3Zn2", "space_group": "P6/mmm", "share_of_atoms": 0.4, "formation_energy_eV_per_atom": -0.656, "structure_is_from": "Alexandria"}, {"formula": "BaPd2Zn3", "space_group": "Cmcm", "share_of_atoms": 0.4, "formation_energy_eV_per_atom": -0.529, "structure_is_from": "OQMD"}, {"formula": "BaPdZn", "space_group": "P6_3/mmc", "share_of_atoms": 0.2, "formation_energy_eV_per_atom": -0.546, "structure_is_from": "OQMD"}], "energy_above_that_mixture_meV_per_atom": 49}, "structure": {"cell": {"a": 4.505, "c": 10.295}, "sites": [["Ba", "2a", 0, 0, 0], ["Pd", "4d", 0, 0.5, 0.25], ["Zn", "4e", 0, 0, 0.368]], "relaxed_in": "r²SCAN", "before_relaxation": {"source": "a calculated one from the Alexandria database", "space_group": "I4/mmm", "cell": {"a": 4.523, "c": 10.526}, "sites": [["Ba", "2a", 0, 0, 0], ["Pd", "4d", 0, 0.5, 0.25], ["Zn", "4e", 0, 0, 0.3702]]}}, "notes_on_the_results": {"notes": ["Another structure of this formula, one from Alexandria in space group Fddd, lies 14 meV per atom below the crystal. That structure has a formation energy of −0.549 eV per atom and 22.4 Å³ per atom, and is listed with 10 atoms in its primitive cell. On its own mesh of k-points, that structure's gap is zero in r²SCAN.", "No lower state came from starting with parallel spins."]}, "run_times": {"relaxation_and_ground_state": ["The learned potential PET-MAD, first guess at the structure, which DFT may not use (5 atoms): 12 s on 4 vCPUs (AMD EPYC).", "r²SCAN single point, 5 runs (5 atoms): from 7 s (75 k-points, spin-polarised) to 17 s (864 k-points) on 4 vCPUs (Intel Xeon), summing to 57 s.", "r²SCAN relaxation (5 atoms, 400 k-points, 5 steps): 19 s on 4 vCPUs (Intel Xeon).", "r²SCAN single point with band energies (5 atoms, 432 k-points, bands at 199 k-points): 19 s on 4 vCPUs (Intel Xeon).", "Together these used 7.1 vCPU-minutes."]}}